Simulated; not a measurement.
{"series": "The ions of ZrClₙBr2, in the gas", "what_changes": "the number of Cl ligands, n", "about": "These values are gathered from the members' own records, and the series may have further members that aren't given here. A pair of members is compared in the methods that have both. The methods disagree on it if two put it in opposite orders, each by more than any stated margin, and it's otherwise too close to tell if one is within that margin. Signs are counted likewise. A percentage is null where the mean size is within the margin. Agreement between methods doesn't show that they're right.", "quantities": [{"quantity": "the vertical ionisation energy, in eV", "methods_and_checks": ["Single points in PySCF, in a triple-zeta basis with diffuse functions (quadruple zeta for CCSD(T)), on ωB97X-D3(BJ) structures, with a shared spin–orbit shift and, unless the value is vertical, zero-point energy. A member may never have been made. The check that follows covers only the members that are marked as within it. On 24 measured vertical ionisation energies of transition metals' compounds (d⁰ and d¹⁰ halides and oxides, metallocenes and two carbonyls), ωB97M-V is off by a mean of 0.22 eV (2.3%), which passes the limit of 5% that was set beforehand, as do its trends."], "members": [{"member": "ZrBr2", "note": "It's within the check. The lowest state of ZrBr2⁺ at the neutral's structure differs from the neutral's by more than one electron's orbital, so a spectrum's first strong band may be another's.", "ωB97M-V": 7.39, "PBE0-D3(BJ)": 7.45, "r²SCAN-D4": 7.49, "B2GP-PLYP-D3(BJ)": 7.43, "CCSD(T)": 7.51}, {"member": "ZrClBr2", "note": "It's within the check.", "ωB97M-V": 7.98, "PBE0-D3(BJ)": 7.9, "r²SCAN-D4": 7.85, "B2GP-PLYP-D3(BJ)": 7.85, "CCSD(T)": 7.92}, {"member": "ZrCl2Br2", "note": "It's within the check.", "ωB97M-V": 11.02, "PBE0-D3(BJ)": 10.69, "r²SCAN-D4": 10.51, "B2GP-PLYP-D3(BJ)": 10.91, "CCSD(T)": 11.05}], "agreement": {"margin": 0.05, "all methods": {"on_each_member's_sign": {"agree": 3, "disagree": 0}, "on_each_pair's_order": {"agree": 3, "disagree": 0}}, "PBE0-D3(BJ) against ωB97M-V": {"on_each_member's_sign": {"agree": 3, "disagree": 0}, "on_each_pair's_order": {"agree": 3, "disagree": 0}, "mean_difference": -0.117, "mean_absolute_difference_as_percent_of_the_mean_size": 1.8, "mean_absolute_difference_in_changes_between_members_as_percent_of_their_mean_size": 10.7}, "r²SCAN-D4 against ωB97M-V": {"on_each_member's_sign": {"agree": 3, "disagree": 0}, "on_each_pair's_order": {"agree": 3, "disagree": 0}, "mean_difference": -0.18, "mean_absolute_difference_as_percent_of_the_mean_size": 2.8, "mean_absolute_difference_in_changes_between_members_as_percent_of_their_mean_size": 16.8}, "B2GP-PLYP-D3(BJ) against ωB97M-V": {"on_each_member's_sign": {"agree": 3, "disagree": 0}, "on_each_pair's_order": {"agree": 3, "disagree": 0}, "mean_difference": -0.0667, "mean_absolute_difference_as_percent_of_the_mean_size": 1.1, "mean_absolute_difference_in_changes_between_members_as_percent_of_their_mean_size": 4.7}, "CCSD(T) against ωB97M-V": {"on_each_member's_sign": {"agree": 3, "disagree": 0}, "on_each_pair's_order": {"agree": 3, "disagree": 0}, "mean_difference": 0.03, "mean_absolute_difference_as_percent_of_the_mean_size": 0.8, "mean_absolute_difference_in_changes_between_members_as_percent_of_their_mean_size": 5.0}}}, {"quantity": "the adiabatic ionisation energy, in eV", "methods_and_checks": ["Single points in PySCF, in a triple-zeta basis with diffuse functions (quadruple zeta for CCSD(T)), on ωB97X-D3(BJ) structures, with a shared spin–orbit shift and, unless the value is vertical, zero-point energy. A member may never have been made. Each ion has the lowest form that any start reached. Other isomers weren't searched for, and may lie lower. The check that follows covers only the members that are marked as within it. On 23 measured adiabatic ionisation energies of transition metals' compounds (small oxides, carbonyls, Cp compounds and three monofluorides), ωB97M-V is off by a mean of 0.22 eV (2.9%), which passes the limit of 5% that was set beforehand, as do its trends."], "members": [{"member": "ZrBr2", "ωB97M-V": 7.15, "PBE0-D3(BJ)": 7.12, "r²SCAN-D4": 7.1, "B2GP-PLYP-D3(BJ)": 7.12, "CCSD(T)": 7.18}, {"member": "ZrClBr2", "ωB97M-V": 7.79, "PBE0-D3(BJ)": 7.68, "r²SCAN-D4": 7.65, "B2GP-PLYP-D3(BJ)": 7.67, "CCSD(T)": 7.76}, {"member": "ZrCl2Br2", "ωB97M-V": 10.45, "PBE0-D3(BJ)": 10.31, "r²SCAN-D4": 10.31, "B2GP-PLYP-D3(BJ)": 10.46, "CCSD(T)": 10.56}], "agreement": {"margin": 0.05, "all methods": {"on_each_member's_sign": {"agree": 3, "disagree": 0}, "on_each_pair's_order": {"agree": 3, "disagree": 0}}, "PBE0-D3(BJ) against ωB97M-V": {"on_each_member's_sign": {"agree": 3, "disagree": 0}, "on_each_pair's_order": {"agree": 3, "disagree": 0}, "mean_difference": -0.0933, "mean_absolute_difference_as_percent_of_the_mean_size": 1.1, "mean_absolute_difference_in_changes_between_members_as_percent_of_their_mean_size": 3.3}, "r²SCAN-D4 against ωB97M-V": {"on_each_member's_sign": {"agree": 3, "disagree": 0}, "on_each_pair's_order": {"agree": 3, "disagree": 0}, "mean_difference": -0.11, "mean_absolute_difference_as_percent_of_the_mean_size": 1.3, "mean_absolute_difference_in_changes_between_members_as_percent_of_their_mean_size": 2.7}, "B2GP-PLYP-D3(BJ) against ωB97M-V": {"on_each_member's_sign": {"agree": 3, "disagree": 0}, "on_each_pair's_order": {"agree": 3, "disagree": 0}, "mean_difference": -0.0467, "mean_absolute_difference_as_percent_of_the_mean_size": 0.6, "mean_absolute_difference_in_changes_between_members_as_percent_of_their_mean_size": 3.9}, "CCSD(T) against ωB97M-V": {"on_each_member's_sign": {"agree": 3, "disagree": 0}, "on_each_pair's_order": {"agree": 3, "disagree": 0}, "mean_difference": 0.0367, "mean_absolute_difference_as_percent_of_the_mean_size": 0.7, "mean_absolute_difference_in_changes_between_members_as_percent_of_their_mean_size": 4.2}}}, {"quantity": "the adiabatic electron affinity, in eV", "methods_and_checks": ["Single points in PySCF, in a triple-zeta basis with diffuse functions (quadruple zeta for CCSD(T)), on ωB97X-D3(BJ) structures, with a shared spin–orbit shift and, unless the value is vertical, zero-point energy. A member may never have been made. Each ion has the lowest form that any start reached. Other isomers weren't searched for, and may lie lower. The check that follows covers only the members that are marked as within it. On 36 measured adiabatic electron affinities of transition metals' compounds (mostly oxides and carbonyls, with only two halides), ωB97M-V is off by a mean of 0.20 eV (9.8%), which passes the limit of 12% that was set beforehand, as do its trends."], "members": [{"member": "ZrBr2", "note": "The methods disagree on the spin of ZrBr2⁻: the quartet is lower in PBE0-D3(BJ) and r²SCAN-D4, by up to 0.22 eV. The relaxed ZrBr2⁻ is taken as the doublet in every method. In r²SCAN-D4 the vertical affinity is above the adiabatic one, by up to 0.10 eV in electronic energy, which a method's own lowest structures and states couldn't give. These are single points on ωB97X-D3(BJ)'s, so at least one of the two values is poor there.", "ωB97M-V": 1.64, "PBE0-D3(BJ)": 1.34, "r²SCAN-D4": 1.19, "B2GP-PLYP-D3(BJ)": 1.53, "CCSD(T)": 1.66}, {"member": "ZrClBr2", "note": "The singlet of ZrClBr2⁻ lies too close to its triplet to be sure of its spin.", "ωB97M-V": 1.5, "PBE0-D3(BJ)": 1.48, "r²SCAN-D4": 1.44, "B2GP-PLYP-D3(BJ)": 1.38, "CCSD(T)": 1.43}, {"member": "ZrCl2Br2", "ωB97M-V": 1.82, "PBE0-D3(BJ)": 1.69, "r²SCAN-D4": 1.6, "B2GP-PLYP-D3(BJ)": 1.61, "CCSD(T)": 1.68}], "agreement": {"margin": 0.05, "all methods": {"on_each_member's_sign": {"agree": 3, "disagree": 0}, "on_each_pair's_order": {"agree": 1, "disagree": 1, "too_close_to_tell": 1}}, "PBE0-D3(BJ) against ωB97M-V": {"on_each_member's_sign": {"agree": 3, "disagree": 0}, "on_each_pair's_order": {"agree": 2, "disagree": 1}, "mean_difference": -0.15, "mean_absolute_difference_as_percent_of_the_mean_size": 9.1, "mean_absolute_difference_in_changes_between_members_as_percent_of_their_mean_size": 87.5}, "r²SCAN-D4 against ωB97M-V": {"on_each_member's_sign": {"agree": 3, "disagree": 0}, "on_each_pair's_order": {"agree": 2, "disagree": 1}, "mean_difference": -0.243, "mean_absolute_difference_as_percent_of_the_mean_size": 14.7, "mean_absolute_difference_in_changes_between_members_as_percent_of_their_mean_size": 121.9}, "B2GP-PLYP-D3(BJ) against ωB97M-V": {"on_each_member's_sign": {"agree": 3, "disagree": 0}, "on_each_pair's_order": {"agree": 3, "disagree": 0}, "mean_difference": -0.147, "mean_absolute_difference_as_percent_of_the_mean_size": 8.9, "mean_absolute_difference_in_changes_between_members_as_percent_of_their_mean_size": 31.3}, "CCSD(T) against ωB97M-V": {"on_each_member's_sign": {"agree": 3, "disagree": 0}, "on_each_pair's_order": {"agree": 2, "disagree": 0, "too_close_to_tell": 1}, "mean_difference": -0.0633, "mean_absolute_difference_as_percent_of_the_mean_size": 4.6, "mean_absolute_difference_in_changes_between_members_as_percent_of_their_mean_size": 50.0}}}, {"quantity": "the peak of the total cross section for ionisation by electrons, in Å²", "methods_and_checks": ["The binary-encounter-Bethe (BEB) model, on PySCF's Hartree–Fock orbitals with its threshold moved to DFT's ionisation energy, or on G₀W₀'s levels from ωB97X-D3(BJ). Both have core potentials beyond Ne. On 1 measured peak cross section of a transition metal's compound, BEB on Hartree–Fock's levels is off by 0.30 Å² (2.0%), but that is too few to judge."], "members": [{"member": "ZrBr2", "BEB on Hartree–Fock's levels": 12.9, "BEB on G₀W₀'s levels": 14.3}, {"member": "ZrClBr2", "BEB on Hartree–Fock's levels": 14.8, "BEB on G₀W₀'s levels": 16.5}, {"member": "ZrCl2Br2", "BEB on Hartree–Fock's levels": 16.7, "BEB on G₀W₀'s levels": 19.1}], "agreement": {"BEB on G₀W₀'s levels against BEB on Hartree–Fock's levels": {"on_each_member's_sign": {"agree": 3, "disagree": 0}, "on_each_pair's_order": {"agree": 3, "disagree": 0}, "mean_difference": 1.83, "mean_absolute_difference_as_percent_of_the_mean_size": 12.4, "mean_absolute_difference_in_changes_between_members_as_percent_of_their_mean_size": 26.3}}}, {"quantity": "the mean static electronic polarisability, in Å³", "methods_and_checks": ["ωB97M-V without its VV10 term, in PySCF, with all electrons in x2c-TZVPPall and diffuse functions. The polarisability is the electronic part alone, from the dipole in small static fields. The check that follows covers only the members that are marked as within it. On 16 measured polarisabilities (of hydrides, halides, three metallocenes and OsO4), ωB97M-V is off by a mean of 0.31 Å³ (3.6%), which passes the limit of 6% that was set beforehand, as do its trends."], "members": [{"member": "ZrBr2", "ωB97M-V": 15.8}, {"member": "ZrClBr2", "ωB97M-V": 15.0}, {"member": "ZrCl2Br2", "ωB97M-V": 16.6}]}]}